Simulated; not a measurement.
{"formula": "GeVO4", "space_group": "Cmmm", "property": "surface energy and band edges", "of": {"face": "(1 0 0)", "termination": "O, with GeVO2 at 1.26 Å beneath it as cut"}, "method": {"name": "r²SCAN+U (U = 1 eV on V) on a slab, with HSE06 for the band edges that are marked so", "program": "dft", "known_error": "Magnets with a gap are untested, and on ten faces of other crystals ionisation energies were on average 0.8 eV too low in r²SCAN and 0.4 eV off in HSE06, and up to 1.7 and 1.1 too low. No slab in those tests had a U."}, "notes": ["The slab was started in the crystal's magnetic order, and no other was tried at the face.", "The band edges are the crystal's own, and leave out the face's states in the gap.", "The moments are sizes, for each element's outermost atoms, however deep those lie. Each is within a sphere whose radius is about 0.4 of its atom's shortest bond, so a change in that bond at the face changes the value by that alone.", "The cut breaks 10.9 Ge–O (1.87 Å) bonds per nm², for the two new faces together.", "The slab is bare and stoichiometric. A learned potential (PET-OMat) chose its cut and starting positions, from which r²SCAN+U relaxed it, with its middle held. A reconstruction may have been missed.", "The remaining notes are on the crystal's structure and ground state.", "r²SCAN+U can choose the wrong magnetic order, or give one to a crystal that really has none.", "A U can give moments to a compound with one d electron that really has none, as it does the metal SrVO₃, and VO₂, whose ions really pair."], "caution": "Some of these results are doubtful; see the notes after them.", "values": {"surface_energy_J_per_m2": 0.83, "ionisation_energy_eV": 6.85, "electron_affinity_eV": 5.49, "ionisation_energy_hse06_eV": 8.05, "electron_affinity_hse06_eV": 5.08, "gap_at_face_eV": 0.65, "filled_surface_states_above_valence_top_eV": 0.52, "empty_surface_states_below_conduction_bottom_eV": 0.18, "tensile_surface_stress_averaged_over_directions_N_per_m": 0.9, "outer_atoms_move_out_from_slab_middle_A": {"O": -0.04}, "moment_within_spheres_of_topmost_atoms_μB": {"V": 0.69}, "their_moment_within_spheres_in_the_crystal_μB": {"V": 0.79}}, "structure": {"cell": {"a": 6.269, "b": 6.276, "c": 2.913}, "sites": [["Ge", "2a", 0, 0, 0], ["V", "2c", 0.5, 0, 0.5], ["O", "4g", 0.2986, 0, 0], ["O", "4j", 0, 0.1958, 0.5]], "relaxed_in": "r²SCAN+U (U = 1 eV on V)", "starting_structure": "a calculated one from the Open Quantum Materials Database", "slab": {"atoms": 72, "thickness_A": 18.8, "surface_cell": {"a": 5.83, "b": 6.28, "gamma": 90.0}}}, "ground_state": {"method": "r²SCAN+U", "program": "dft", "energy_above_hull_meV_per_atom": 6, "magnetic_order": "antiferromagnetic"}, "notes_on_the_results": {"notes": ["In HSE06 the crystal and the slab may have their open shells in different states, so its band edges are less sure.", "The surface stress isn't converged with thickness: a thinner slab gives 1.4 N/m.", "In the slab's middle, the orbitals that have a U started from the crystal's own filling. Near its faces they went on from a thinner slab's, which had started from that too. The free atoms were slightly shaken. Some or all of the outer V ions ended in another filling than the crystal's. The outer ions' other fillings weren't searched, and one may lie lower."]}, "run_times": {"this_property": ["The learned potential PET-OMat, first guess at the structure, which DFT may not use (12 atoms): 8 s on 4 vCPUs (Intel Xeon).", "The learned potential PET-OMat, screening and relaxations of candidate slabs, 3 runs (at most 96 atoms): from 63 s (1 face) to 5.0 min (13 faces) on 16 vCPUs (AMD EPYC), summing to 8.0 min.", "r²SCAN+U relaxation in a fixed cell, 10 runs (spin-polarised): from 14 s (12 atoms, 128 k-points, 5 steps) to 3.7 min (72 atoms, 16 k-points, cell with vacuum, 8 steps) on 16 vCPUs (AMD EPYC), summing to 16 min.", "r²SCAN+U single point, 5 runs (12 atoms, spin-polarised): from 6 s (128 k-points) to 26 s (288 k-points) on 4 vCPUs (AMD EPYC), summing to 68 s.", "r²SCAN+U single point, 10 runs (spin-polarised, cell with vacuum): from 20 s (48 atoms, 6 k-points) to 2.5 min (60 atoms, 36 k-points) on 16 vCPUs (AMD EPYC), summing to 12 min.", "r²SCAN+U single point with band energies, 3 runs (spin-polarised, cell with vacuum): from 3.4 min (72 atoms, 16 k-points, bands at 29 k-points) to 5.2 min (72 atoms, 25 k-points, bands at 29 k-points) on 16 vCPUs (AMD EPYC), summing to 12 min.", "r²SCAN+U single point with band energies (12 atoms, 4×4×4 k-mesh, bands at 1 k-point, spin-polarised): 9 s on 4 vCPUs (AMD EPYC).", "HSE06 single point with band energies (12 atoms, 4×4×4 k-mesh, bands at 3 k-points, spin-polarised): 22 s on 16 vCPUs (AMD EPYC).", "HSE06 single point, 3 runs (spin-polarised, cell with vacuum): from 29 min (48 atoms, 6 k-points) to 62 min (48 atoms, 9 k-points) on 16 vCPUs (AMD EPYC), summing to 2.1 h.", "Together these used 46 vCPU-hours.", "These runs were for 3 cuts of its faces together."]}}